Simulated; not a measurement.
{"formula": "Nb5Bi4", "space_group": "I4/m", "property": "Bader charges", "method": {"name": "r²SCAN, with Bader's analysis of the density", "program": "our DFT code", "known_error": "In our tests on over 100 crystals, our DFT code's and VASP's mean charges of an element differed by 0.01 e in the median, and by about 0.3 e at most, in perchlorates, where our DFT code's match a calculation with all the electrons."}, "notes": ["Sites are numbered by element in the order of the structure's list, and are given only where an element's atoms differ by 0.05 e or more.", "A Bader charge is not an oxidation state: in a salt it's usually smaller, and in an alloy it also counts how the atoms share the space.", "Our own script averages the atoms' charges, and gives any maximum of the density on a bond between two like atoms of a non-metal or metalloid to those atoms.", "Electrons between the atoms, as in an electride, count as an atom's unless the density has a maximum there.", "The values leave out spin–orbit coupling."], "structure": {"cell": {"a": 10.603, "c": 3.673}, "sites": [["Nb", "2a", 0, 0, 0], ["Nb", "8h", 0.3178, 0.3798, 0], ["Bi", "8h", 0.0575, 0.2948, 0]], "relaxed_in": "r²SCAN", "starting_structure": "a calculated one from the Alexandria database"}, "values": {"mean_charges_e": {"Nb": 0.56, "Bi": -0.7}, "charges_of_unlike_sites_e": {"Nb1": 0.33, "Nb2": 0.62}, "mean_basin_volumes_Å3": {"Nb": 17.7, "Bi": 29.4}}, "ground_state": {"method": "r²SCAN", "program": "our DFT code", "energy_above_hull_meV_per_atom": 20, "magnetic_order": "none"}, "run_times": {"this_property": ["Our DFT code, r²SCAN single point with Bader charges (9 atoms, 648 k-points): 12 s on 16 vCPUs (AMD EPYC)."]}}